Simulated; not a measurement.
{"formula": "CuSnF5", "space_group": "C2/c", "property": "band gap", "method": {"name": "HSE06, without phonons or spin–orbit coupling, but for the values that name the coupling", "program": "dft", "known_error": "In our tests on 80 compounds of Cu or Ag, HSE06 missed the measured gap by 0.35 eV on average, and was usually too narrow."}, "notes": ["HSE06's band edges were sought on its k-mesh, at points where the ground state's bands lie at or near their edges, and where its own levels pointed to a narrower gap. So a place that symmetry doesn't fix is usually taken from those bands, and is only rough.", "The change that spin–orbit coupling makes to the gap is from HSE06 made self-consistent with it.", "Coordinates of k are in the reciprocal axes of the conventional cell."], "structure": {"cell": {"a": 8.682, "b": 6.69, "c": 8.032, "beta": 117.47}, "sites": [["Cu", "4e", 0, 0.503, 0.25], ["Sn", "4a", 0, 0, 0], ["F", "4e", 0, 0.9272, 0.25], ["F", "8f", 0.0408, 0.2813, 0.4671], ["F", "8f", 0.2479, 0.4447, 0.8627]], "relaxed_in": "r²SCAN", "starting_structure": "a calculated one from the Alexandria database"}, "values": {"band_gap_eV": 0.92, "gap_type": "indirect", "valence_top_at": "near k = (0.26, 0, 0.37)", "conduction_bottom_at": "Γ", "least_direct_gap_eV": 0.95, "least_direct_gap_at": "Γ", "band_gap_with_spin_orbit_eV": 0.9, "least_direct_gap_with_spin_orbit_eV": 0.94}, "ground_state": {"method": "r²SCAN", "program": "dft", "energy_above_hull_meV_per_atom": 95, "band_gap_eV": 0.1, "band_gap_with_spin_orbit_eV": 0.09, "magnetic_order": "none"}, "notes_on_the_results": {"notes": ["The coupling changes the ground state's gap, and its direct gaps on average, by so little that the bands are taken not to be inverted by it."]}, "run_times": {"this_property": ["HSE06 single point with band energies, 4 runs (14 atoms): from 21 s (45 k-points, bands at 5 k-points) to 52 s (75 k-points, bands at 7 k-points) on 16 vCPUs (AMD EPYC), summing to 2.4 min.", "HSE06 single point, 2 runs (14 atoms): 55 s (45 k-points) and 77 s (75 k-points) on 16 vCPUs (AMD EPYC).", "HSE06+SOC single point with band energies, 2 runs (14 atoms, 45 k-points): 2.2 min (bands at 5 k-points) and 2.2 min (bands at 2 k-points) on 32 vCPUs (AMD EPYC).", "Together these used 3.6 vCPU-hours."]}}